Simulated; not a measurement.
{"material": "amorphous SiO₂/largely crystalline HfO₂ with an oxide layer of 50% La and 50% Tm", "family": "dipole layers between amorphous silica and largely crystalline hafnia", "design": {"dopant": "La", "codopant": "Tm", "share": 50}, "added_cations_1e14_per_cm2": {"La": 3.63, "Tm": 3.63}, "method": "Learned potentials made this structure. NEP89 quenched the two films, and PET-MAD relaxed them, and then, with every mass set to 25 u, melted the middle of the stack at 5000 K, held it at 3200 K for 4.5 ps, cooled it to 1400 K in 9 ps and then to 100 K, and relaxed it. r²SCAN in our DFT code at 500 eV (PAW, Γ point, dipole correction) then relaxed it for up to 12 steps, towards 0.12 eV/Å. Atoms tagged 0 stayed where the potentials put them, and those tagged 2 moved as one body. The undoped stacks' and crystalline oxides' values were calculated beforehand in our DFT code, with the same PAW files. A threshold shift is the vacuum step of a blank, which is the same stack with a layer of HfO₂, less this stack's. The learned potential is poor for open 4f shells, so it melted Lu in place of Tm, and only the DFT relaxation tells the two apart. There Tm is trivalent, with its 4f electrons held in the core, so their levels are left out of the gap.", "check_against_measurements": "This method missed its check: for six elements, differences between mean shifts were 0.32 V off, where 0.25 was allowed and predicting no change gives 0.44. That supports a large change's direction, and not its size. The other quantities are unchecked. No measured shift was compared for Tm.", "limits": "There is no silicon channel, gate metal or fixed charge, and the layer was put at the interface by hand. The potentials have no explicit long-range electrostatics. PET-MAD's energies favour large dipoles more than r²SCAN's do, so it probably exaggerates differences between layers. The slab's free faces can set its gap. The melt's height is fixed by an assumed volume for each oxide, which the added thickness mostly repeats.", "note": "This is one small glass. Its step scatters from glass to glass by 0.6 to 1.2 V, depending on the layer, so only the mean of many is a prediction. A state's shares are as our DFT code divides it among the atoms, and another division would give other shares.", "caution": "Some of these results are doubtful; see the notes after them.", "zero_of_the_shifts": "The blank only adds HfO₂ to HfO₂, which should shift nothing, yet its vacuum step lies 0.26 ± 0.05 V from that of the stack with no layer, for an unknown cause. So the zero of these shifts is unsure by about that much, and those from the blank were mostly more negative than the measured ones.", "threshold_shift_of_all_cells_V": {"mean": -0.441, "standard_error": 0.075, "cells": 128, "mean_from_the_stack_with_no_layer": -0.177}, "r2SCAN": {"vacuum_step_hafnia_less_silica_eV": -1.984, "slab_gap_eV": 3.936, "highest_filled_state_shares": {"O": 0.96, "Si": 0.03, "Hf": 0.0, "Tm": 0.01, "La": 0.0}, "lowest_empty_state_shares": {"O": 0.39, "Si": 0.0, "Hf": 0.6, "Tm": 0.0, "La": 0.0}, "threshold_shift_V": -0.019, "largest_force_left_eV_per_angstrom": 0.109, "dopants": {"La": {"effective_coordination_number": 6.04, "oxygen_bond_angstrom": 2.487, "share_of_its_oxygens_on_Si": 0.62, "share_of_its_oxygens_on_Hf": 0.58}, "Tm": {"effective_coordination_number": 5.8, "oxygen_bond_angstrom": 2.245, "share_of_its_oxygens_on_Si": 0.58, "share_of_its_oxygens_on_Hf": 0.58}}, "Si_O_Si_bridges": 38, "oxygens_on_one_Si": 20, "O_O_bonds": 0}, "structure_from_the_learned_potentials": {"cell_angstrom": [10.5, 10.5, 30.0], "elements": "O O Si O Si Si Si O O O O Si O O O O O O O Si O Si O Si O Si Si O O Si O Si O O O O O Si O O Si O Si Si O O Si O O O O Si Si O O O Si O Si O O O O O O O O Si O Si Si O Hf O O Hf O Hf O O Hf O Hf O O O O O Hf Hf O O Hf O O O O Hf O O Hf O O O O O O O Hf Hf O O O O Hf O Hf O Hf Hf O O Hf Hf Hf O O Hf O O Hf O Hf O O O O Hf O Hf O O O O O O O O O Tm O O La O O La O La Tm Tm La O Tm O", "tags": "01110001101101101001010101101101101111000100010111111011000110001001110122111111122221211221121121211211112212212122222112221121222221112211212111111111111111111111", "positions_angstrom": [[1.367, 3.552, 9.173], [1.074, 4.422, 11.539], [6.813, 4.961, 9.728], [3.945, 5.077, 14.188], [2.68, 0.043, 7.378], [1.785, 3.06, 7.676], [7.221, 2.867, 6.061], [3.939, 0.876, 11.963], [8.172, 9.045, 11.615], [1.906, 1.447, 7.609], [5.73, 9.714, 11.304], [4.877, 10.217, 12.614], [5.672, 4.278, 8.765], [7.73, 7.119, 16.513], [2.747, 7.019, 15.268], [3.459, 10.0, 8.724], [2.019, 1.059, 13.793], [0.466, 3.497, 6.751], [2.461, 7.602, 8.703], [0.15, 7.266, 17.526], [6.526, 1.433, 5.66], [8.717, 8.065, 15.603], [8.234, 2.994, 7.414], [7.25, 10.012, 10.725], [9.153, 5.465, 6.684], [2.407, 5.623, 14.536], [8.26, 2.602, 11.197], [6.089, 9.77, 6.894], [7.757, 1.028, 11.187], [4.251, 3.482, 13.904], [8.081, 5.749, 9.002], [1.392, 8.63, 10.836], [9.759, 2.673, 10.624], [5.876, 3.805, 6.274], [1.71, 6.891, 17.682], [0.977, 7.038, 10.87], [1.511, 6.271, 13.31], [0.799, 3.139, 10.617], [10.291, 7.312, 7.997], [7.688, 7.738, 7.472], [4.943, 3.433, 7.585], [1.165, 1.618, 16.262], [8.811, 6.591, 7.804], [9.366, 3.856, 6.531], [3.839, 0.305, 6.23], [3.108, 8.611, 10.778], [5.399, 0.698, 6.626], [1.58, 1.846, 11.215], [6.403, 6.0, 10.861], [7.058, 5.524, 13.647], [1.013, 9.289, 12.224], [0.598, 5.906, 11.949], [7.297, 3.924, 13.804], [5.242, 8.067, 8.684], [5.796, 3.301, 13.568], [9.912, 1.927, 14.435], [3.756, 8.474, 9.255], [8.5, 3.417, 5.142], [6.584, 8.789, 8.061], [3.2, 3.162, 12.743], [9.545, 5.887, 12.218], [1.533, 9.385, 7.081], [3.312, 3.668, 7.374], [7.314, 9.8, 9.11], [3.558, 1.425, 17.6], [0.505, 9.265, 9.474], [5.182, 1.82, 7.817], [0.702, 1.05, 14.816], [7.347, 3.566, 10.368], [2.636, 1.682, 12.401], [1.046, 8.33, 8.26], [3.85, 9.387, 13.565], [8.391, 9.64, 23.324], [4.893, 0.576, 24.851], [8.379, 4.372, 21.241], [3.31, 8.162, 20.706], [1.395, 3.67, 21.019], [4.761, 5.493, 19.313], [2.938, 6.367, 19.926], [8.08, 1.76, 20.778], [9.895, 2.492, 20.668], [10.138, 5.508, 23.042], [1.386, 4.389, 23.328], [3.141, 0.252, 23.039], [3.139, 5.499, 23.033], [3.38, 3.875, 19.124], [10.141, 0.257, 23.031], [5.569, 0.049, 17.087], [3.031, 3.29, 17.0], [6.641, 6.975, 24.424], [1.389, 0.574, 24.852], [5.252, 7.104, 18.03], [3.459, 7.844, 17.021], [1.386, 3.016, 24.802], [2.894, 0.944, 20.042], [7.755, 3.819, 15.362], [4.886, 3.018, 24.806], [8.618, 5.407, 19.497], [3.138, 2.974, 22.846], [6.401, 9.571, 19.129], [6.698, 3.117, 20.745], [8.388, 5.828, 24.858], [5.194, 6.988, 20.705], [1.28, 3.636, 17.796], [6.679, 4.597, 19.196], [1.409, 8.946, 21.034], [10.139, 8.231, 22.845], [6.64, 8.229, 22.841], [6.638, 8.405, 20.73], [10.14, 6.978, 24.43], [4.89, 5.826, 24.847], [4.862, 4.188, 21.208], [10.141, 2.981, 22.844], [0.09, 0.926, 19.841], [3.141, 6.973, 24.421], [3.14, 8.225, 22.837], [10.141, 1.724, 24.426], [6.642, 0.256, 23.034], [6.641, 1.722, 24.429], [4.67, 0.315, 19.016], [8.441, 9.319, 21.255], [8.391, 0.574, 24.852], [1.39, 9.639, 23.323], [3.14, 1.722, 24.43], [10.036, 8.265, 20.596], [5.176, 8.236, 15.87], [8.389, 8.27, 24.797], [3.281, 2.725, 20.75], [4.889, 8.267, 24.795], [8.392, 3.016, 24.8], [4.889, 4.385, 23.327], [6.641, 5.504, 23.036], [8.39, 4.391, 23.329], [4.824, 9.545, 21.156], [8.455, 8.085, 14.035], [10.315, 6.304, 20.402], [1.392, 8.268, 24.796], [4.891, 9.639, 23.323], [5.265, 1.89, 20.072], [6.549, 8.789, 17.261], [1.392, 5.827, 24.853], [8.157, 9.525, 16.138], [6.635, 2.977, 22.849], [10.349, 8.52, 18.537], [4.264, 4.925, 17.127], [1.704, 4.449, 15.368], [3.98, 2.56, 15.216], [10.264, 7.671, 15.987], [9.548, 3.618, 19.03], [7.806, 6.918, 12.186], [0.201, 10.015, 14.758], [2.698, 9.498, 16.171], [1.393, 0.181, 18.265], [8.198, 3.041, 12.77], [7.969, 7.293, 19.712], [8.429, 0.001, 13.697], [5.938, 0.252, 13.761], [10.045, 3.614, 16.321], [4.31, 0.299, 15.445], [1.86, 8.748, 14.091], [5.948, 5.798, 15.787], [3.401, 9.071, 18.799], [1.331, 5.084, 19.323], [9.876, 5.858, 17.831]]}, "structure_after_r2SCAN": {"cell_angstrom": [10.5, 10.5, 30.0], "elements": "O O Si O Si Si Si O O O O Si O O O O O O O Si O Si O Si O Si Si O O Si O Si O O O O O Si O O Si O Si Si O O Si O O O O Si Si O O O Si O Si O O O O O O O O Si O Si Si O Hf O O Hf O Hf O O Hf O Hf O O O O O Hf Hf O O Hf O O O O Hf O O Hf O O O O O O O Hf Hf O O O O Hf O Hf O Hf Hf O O Hf Hf Hf O O Hf O O Hf O Hf O O O O Hf O Hf O O O O O O O O O Tm O O La O O La O La Tm Tm La O Tm O", "tags": "01110001101101101001010101101101101111000100010111111011000110001001110122111111122221211221121121211211112212212122222112221121222221112211212111111111111111111111", "positions_angstrom": [[1.367, 3.552, 9.173], [1.097, 4.428, 11.566], [6.81, 4.968, 9.732], [4.062, 5.035, 14.157], [2.68, 0.043, 7.378], [1.785, 3.06, 7.676], [7.221, 2.867, 6.061], [3.97, 0.809, 11.936], [8.25, 9.075, 11.596], [1.906, 1.447, 7.609], [5.791, 9.679, 11.318], [4.933, 10.192, 12.622], [5.672, 4.278, 8.765], [7.746, 7.186, 16.52], [2.973, 6.98, 15.296], [3.459, 10.0, 8.724], [2.074, 1.038, 13.782], [0.466, 3.497, 6.751], [2.461, 7.602, 8.703], [0.193, 7.278, 17.548], [6.526, 1.433, 5.66], [8.757, 8.124, 15.628], [8.234, 2.994, 7.414], [7.291, 10.022, 10.723], [9.153, 5.465, 6.684], [2.554, 5.624, 14.521], [8.29, 2.621, 11.187], [6.089, 9.77, 6.894], [7.773, 1.049, 11.185], [4.35, 3.427, 13.902], [8.081, 5.749, 9.002], [1.404, 8.626, 10.835], [9.786, 2.684, 10.609], [5.876, 3.805, 6.274], [1.754, 6.886, 17.661], [0.984, 7.032, 10.877], [1.667, 6.311, 13.308], [0.829, 3.146, 10.631], [10.291, 7.312, 7.997], [7.688, 7.738, 7.472], [4.943, 3.433, 7.585], [1.205, 1.6, 16.256], [8.811, 6.591, 7.804], [9.366, 3.856, 6.531], [3.839, 0.305, 6.23], [3.12, 8.6, 10.774], [5.399, 0.698, 6.626], [1.621, 1.861, 11.228], [6.428, 6.023, 10.861], [7.072, 5.542, 13.625], [1.051, 9.279, 12.234], [0.67, 5.921, 11.998], [7.373, 3.951, 13.803], [5.242, 8.067, 8.684], [5.902, 3.263, 13.593], [9.997, 1.928, 14.394], [3.756, 8.474, 9.255], [8.5, 3.417, 5.142], [6.584, 8.789, 8.061], [3.315, 3.114, 12.726], [9.642, 5.94, 12.401], [1.533, 9.385, 7.081], [3.312, 3.668, 7.374], [7.314, 9.8, 9.11], [3.613, 1.389, 17.602], [0.505, 9.265, 9.474], [5.182, 1.82, 7.817], [0.766, 1.025, 14.806], [7.351, 3.576, 10.375], [2.697, 1.656, 12.391], [1.046, 8.33, 8.26], [3.933, 9.33, 13.57], [8.466, 9.585, 23.398], [4.968, 0.52, 24.925], [8.439, 4.385, 21.324], [3.394, 8.14, 20.752], [1.485, 3.676, 21.106], [4.834, 5.474, 19.288], [3.014, 6.376, 19.901], [8.16, 1.791, 20.782], [9.99, 2.495, 20.758], [10.213, 5.453, 23.116], [1.461, 4.334, 23.402], [3.216, 0.197, 23.113], [3.214, 5.444, 23.107], [3.424, 3.878, 19.154], [10.216, 0.202, 23.105], [5.754, 0.194, 17.176], [3.148, 3.256, 16.998], [6.716, 6.92, 24.498], [1.464, 0.519, 24.926], [5.252, 7.088, 17.964], [3.475, 7.9, 17.09], [1.461, 2.961, 24.876], [2.983, 0.984, 20.07], [7.883, 3.876, 15.338], [4.961, 2.962, 24.88], [8.695, 5.426, 19.57], [3.213, 2.918, 22.92], [6.411, 9.542, 19.203], [6.771, 3.132, 20.811], [8.463, 5.772, 24.932], [5.281, 6.977, 20.674], [1.38, 3.667, 17.728], [6.768, 4.607, 19.279], [1.494, 8.931, 21.115], [10.214, 8.176, 22.919], [6.715, 8.174, 22.915], [6.717, 8.395, 20.796], [10.215, 6.923, 24.504], [4.965, 5.771, 24.921], [4.923, 4.177, 21.278], [10.216, 2.926, 22.918], [0.174, 0.936, 19.918], [3.216, 6.917, 24.495], [3.215, 8.17, 22.911], [10.216, 1.669, 24.5], [6.717, 0.201, 23.108], [6.716, 1.667, 24.503], [4.752, 0.36, 19.05], [8.52, 9.298, 21.332], [8.466, 0.519, 24.926], [1.465, 9.584, 23.397], [3.215, 1.667, 24.504], [10.125, 8.268, 20.651], [5.211, 8.485, 15.95], [8.464, 8.214, 24.871], [3.362, 2.752, 20.803], [4.964, 8.212, 24.869], [8.467, 2.961, 24.874], [4.964, 4.329, 23.401], [6.716, 5.449, 23.11], [8.465, 4.336, 23.403], [4.895, 9.5, 21.255], [8.443, 8.134, 14.063], [10.394, 6.323, 20.464], [1.467, 8.213, 24.87], [4.966, 9.583, 23.397], [5.352, 1.911, 20.11], [6.626, 8.878, 17.312], [1.467, 5.772, 24.927], [8.243, 9.588, 16.181], [6.71, 2.922, 22.922], [10.446, 8.527, 18.582], [4.499, 4.77, 17.138], [1.822, 4.454, 15.325], [4.05, 2.515, 15.21], [10.295, 7.685, 16.008], [9.788, 3.716, 19.188], [7.87, 6.951, 12.189], [0.25, 10.0, 14.75], [2.714, 9.502, 16.192], [1.463, 0.227, 18.294], [8.274, 3.084, 12.754], [8.046, 7.316, 19.738], [8.488, 0.039, 13.671], [5.995, 0.254, 13.754], [10.159, 3.64, 16.209], [4.449, 0.223, 15.51], [1.931, 8.726, 14.087], [5.95, 5.908, 15.725], [3.464, 9.1, 18.857], [1.368, 5.039, 19.334], [9.907, 5.886, 17.872]]}, "notes_on_the_results": {"known_limit": "Where our DFT code holds a lanthanide's 4f shell in the core, it uses pslibrary's PAW files with an added f projector. That projector was set by agreement with VASP, so a repeat in VASP isn't wholly independent. "}, "run_times": ["melt and quench of 2 cells with the learned potential PET-MAD, 64 runs (164 atoms): 2,121 to 5,505 s each on 4 vCPUs (AMD EPYC, Intel Xeon).", "r²SCAN relaxation in our DFT code, 128 runs (164 atoms): 119 to 1,366 s each on 16 vCPUs (AMD EPYC, Intel Xeon).", "HSE06 single point in our DFT code, 4 runs (164 atoms): 464 to 1,400 s each on 16 vCPUs (AMD EPYC, Intel Xeon)."]}